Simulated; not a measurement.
{"formula": "La2ScZn3", "space_group": "P6_3/mmc", "property": "plasma frequency and Fermi velocity", "method": {"name": "r²SCAN", "program": "The DFT code and BoltzTraP2 26.3.1", "known_error": "In our tests on 28 metals, its plasma frequencies missed the measured ones by 13% in the median and were mostly too high, most of all in the magnets Fe and FeSn, at 1.7 and 2.6 times the measured."}, "notes": ["BoltzTraP2 interpolated the bands from 1056 irreducible k-points. The sums over the Fermi surface are at 300 K, without spin–orbit coupling. The plasma frequency is Drude's, unscreened. All electrons are taken to have one mean free path λ, which isn't calculated. Correlations that make electrons heavier are left out."], "structure": {"cell": {"a": 5.898, "c": 9.151}, "sites": [["La", "4f", "1/3", "2/3", 0.0731], ["Sc", "2a", 0, 0, 0], ["Zn", "6h", 0.8224, 0.6448, 0.25]], "relaxed_in": "r²SCAN", "starting_structure": "a calculated one from the Alexandria database"}, "values": {"plasma_frequency_eV": 2.99, "rms_fermi_velocity_1e5_m_per_s": 2.92, "resistivity_times_mean_free_path_1e-16_ohm_m2": 17.6, "lowest_plasma_frequency_eV": 2.44, "highest_plasma_frequency_eV": 3.24, "resistivity_times_mean_free_path_along_best_axis_1e-16_ohm_m2": 15.9, "resistivity_times_mean_free_path_along_worst_axis_1e-16_ohm_m2": 22.4}, "ground_state": {"method": "r²SCAN", "program": "dft", "energy_above_hull_meV_per_atom": 88, "magnetic_order": "none"}, "notes_on_the_results": {"notes": ["The plasma frequency is 3.24 eV in the ab plane and 2.44 along c, with a root mean square of 2.99. On their own k-mesh, these sums have 0.93 states per eV and atom at the Fermi level.", "The resistivity times λ is 15.9 × 10⁻¹⁶ Ω m² in the ab plane and 22.4 along c, with a harmonic mean of 17.6."]}, "run_times": {"this_property": ["r²SCAN single point with band energies (12 atoms, 245 k-points, bands at 30 k-points): 19 s on 4 vCPUs (AMD EPYC).", "r²SCAN single point with band energies, 8 runs (12 atoms, 245 k-points): from 12 s (bands at 64 k-points) to 43 s (bands at 1,056 k-points) on 16 vCPUs, summing to 3.0 min.", "BoltzTraP2, band interpolation and Boltzmann transport, 5 runs (12 atoms, 9 bands): from 3 s (180 irreducible k-points) to 14 s (1,056 irreducible k-points) on 4 vCPUs (Intel Xeon), summing to 33 s.", "Together these used 52 vCPU-minutes."]}}